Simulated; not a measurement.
{"film": "amorphous In–Ga–Zn oxide (In:Ga:Zn = 2:1:3)", "defect": "one added H", "method": "Plane-wave PAW DFT in VASP 6.6.1, with the potentials In_d, Ga_d_GW, Zn, O and H, at 450 eV, in a periodic amorphous cell of about 72 metal atoms, made self-consistent at the one k-point (¼, ¼, ¼). Each run begins with a rough one in PBEsol, which in a charged cell gives a BRMIX warning, as it starts from neutral atoms. Every run is a single point at a structure that r²SCAN relaxed in our DFT code, in a cell that a learned potential had quenched. A defect's structure is a minimum from a search about one site. It needn't be the lowest there, nor its charge the stable one. The cell has one defect for about 100 O, and a uniform background cancels any charge. Its O are matched to the perfect film's by the least movement, which also names any vacant site, and a distance from the defect is from the nearest of that site and its H. r²SCAN and LAK are meta-GGAs, and HSE06 is a screened hybrid. A quadrupole coupling, as NMR sees it, is C_Q = eQV_zz/h, where V_zz is the largest principal value in size of the electric field gradient at the nucleus, with the atoms at rest and no spin. η is that tensor's asymmetry, from 0 to 1, and near 1 the sign of C_Q means little. Q is 2.85783 for ²H, −25.58 for ¹⁷O, 772 for ¹¹⁵In, 107 for ⁷¹Ga and 122 for ⁶⁷Zn, in mb (Pyykkö, Mol. Phys. 116, 1328, 2018), the last good to 8%. The cores are frozen, so their polarisation is left out. The atoms described are any H, any hydroxyl's O, the nearest metal to any H on metal and, where electrons are trapped, the nearby metal or pair of metals whose spheres gain most s electrons in r²SCAN. Beside an H, those must also match the metals that hold the electrons in our DFT code. If that leaves no O or no metal, the most changed one is added, which is that within 4 Å whose 1s level the defect moves most, up or down. In, Ga and Zn count as bonded to O within 2.65, 2.35 and 2.5 Å, and to H within 2.45, 2.2 and 2.25, and H to O within 1.3.", "film's_making": "The film is modelled by 7 cubic, periodic and stoichiometric cells of 162 atoms, with no surface and no hydrogen of their own. A learned potential cooled each from a melt, at 10 K/ps from 1,900 to 700 K, at no pressure. 3 more of this film's cells were dropped for beginning to crystallise. r²SCAN relaxed the cells to zero pressure, though a cube keeps a shear stress of about 1 GPa, and aged them: it put a vacancy (neutral, and +2) or a proton at each O, or a hydride beside each metal atom, relaxed, undid that and relaxed again, and kept any form that was over 0.04 eV lower with no O–O or metal–metal bond. A wider search can still find lower ones. A sputtered or ALD film isn't made so, and its structure may differ.", "known_errors": "Against PySCF's r²SCAN with all electrons in 11 small molecules, the gradients at In, Ga and Zn were on average 10 to 12% too small with the usual potentials, and 2 to 4% with semicore ones, which free the next s and p shells. With either they were about 4% too small at O, and 3% too large at H. In four cells of amorphous InGaZnO₄, semicore potentials raised In's by 10%, Ga's by 9% and Zn's by 4%. No value here is corrected for that. In five defects' cells with the usual potentials, a cutoff of 600 eV or four k-points moved an element's in r²SCAN by under 1% on average. No larger cell was tried, and no second code has repeated a film.", "lab_check": "Against seven measured couplings of Zn, Ga and O in crystalline oxides and hydroxides, r²SCAN's median miss was 20%, which misses our bar of 15%, LAK's 20% and HSE06's 18%. r²SCAN's were 20 to 26% too small at three Ga, 43% at the one Zn, and up to 17% too large at three O. With semicore potentials, which we tried afterwards, its median miss was 18%. We found none at In or H, or in a film.", "series": "Quadrupole couplings: added H atoms in amorphous In–Ga–Zn oxide (In:Ga:Zn = 2:1:3)", "cell": {"name": "cell 5, site 73", "atoms_with_no_defect": "In24 Ga12 Zn36 O90", "side_Å": 12.71, "film's_density_g/cm³": 6.06}, "charge": "+1", "hydrogen_is": "a hydroxyl", "atoms_within_4_Å_of_the_defect_or_described_below,_by_their_numbers_in_this_cell,_xyz_in_Å": "H 162: 0.00 0.00 0.00; O 117: -0.83 -0.12 0.47; O 80: -0.05 0.50 -2.34; In 13: -1.66 1.76 1.16; In 21: -0.61 -1.14 2.43; Zn 51: 1.85 0.52 -2.01; Zn 39: -2.03 -1.92 -0.27; O 108: 1.16 -1.90 1.72; O 110: 0.40 2.68 0.99; O 84: -0.71 -2.37 -1.66; O 81: 2.47 1.68 -0.57; Ga 35: -1.20 -0.90 -2.66; Zn 58: 2.16 1.78 1.37; O 79: 2.18 -1.38 -1.81; Ga 24: -1.02 2.04 -2.30; O 78: -2.75 -0.61 -1.65; O 86: 1.64 0.59 2.80; O 76: -2.20 2.31 -0.90; O 73: -1.25 0.78 3.11; O 149: -2.37 -2.02 1.63; Ga 33: 1.04 -2.79 -1.90; Ga 28: 2.53 -1.02 2.61; Zn 67: 1.12 -3.67 0.99", "about_this_form": ["The film doesn't go back once this defect is undone, so its changes include a lasting rearrangement."], "nuclei": [{"nucleus": "²H of atom 162", "is": "a hydroxyl's H", "neighbours_(and_how_many_O_each_metal_has)": "nearest O at 0.964 and 2.39 Å; its O has In at 2.16 Å (6 O), In at 2.22 Å (5 O), Zn at 2.28 Å (5 O)", "C_Q_MHz": {"r²SCAN": 0.308, "LAK": 0.309, "HSE06": 0.309}, "η": {"r²SCAN": 0.03, "LAK": 0.03, "HSE06": 0.03}}, {"nucleus": "¹⁷O of atom 117", "is": "a hydroxyl's O", "neighbours_(and_how_many_O_each_metal_has)": "In at 2.16 Å (6 O), In at 2.22 Å (5 O), Zn at 2.28 Å (5 O); H at 0.964 Å", "from_the_defect_Å": 0.96, "in_the_perfect_film": "Zn at 1.99 Å (4 O), In at 2.15 Å (6 O), In at 2.19 Å (5 O), Zn at 2.23 Å (5 O)", "moved_from_there_Å": 0.29, "in_the_perfect_film_in_r²SCAN": {"C_Q_MHz": 2.51, "η": 0.74}, "C_Q_MHz": {"r²SCAN": -6.83, "LAK": -7.13, "HSE06": -6.82}, "η": {"r²SCAN": 0.42, "LAK": 0.38, "HSE06": 0.44}}, {"nucleus": "⁶⁷Zn of atom 51", "is": "the most changed metal within 4 Å", "neighbours": "O at 1.93, 1.93, 1.95 and 2.07 Å; nearest metal Zn at 2.71 Å", "from_the_defect_Å": 2.78, "in_the_perfect_film": "O at 1.99, 1.99, 2.00 and 2.05 Å; nearest metal Zn at 3.10 Å", "moved_from_there_Å": 1.57, "in_the_perfect_film_in_r²SCAN": {"C_Q_MHz": 17.0, "η": 0.67}, "C_Q_MHz": {"r²SCAN": -10.9, "LAK": -11.2, "HSE06": -11.5}, "η": {"r²SCAN": 0.89, "LAK": 0.9, "HSE06": 0.86}}], "other_atoms_within_4_Å": {"columns": "the atom (and its neighbours), its distance from the defect in Å, C_Q in MHz in the perfect film in r²SCAN, the same here in r²SCAN, LAK and HSE06, and η here in r²SCAN", "rows": ["O 80 (Ga2Zn) 2.39 4.51 5.73 5.33 5.94 0.41", "In 13 (6 O) 2.68 77 75 74 78 0.36", "In 21 (5 O) 2.76 165 -163 -161 -173 0.83", "Zn 39 (5 O) 2.81 -25.4 -23.9 -24.3 -24.9 0.50", "O 108 (InGaZn) 2.81 5.14 5.43 5.04 5.65 0.19", "O 110 (In2Zn2) 2.88 -3.38 -3.74 -3.58 -4.00 0.38", "O 84 (Ga2Zn) 2.98 4.28 4.79 4.45 4.99 0.21", "O 81 (InZn3) 3.04 -1.27 3.24 3.00 3.33 0.77", "Ga 35 (4 O) 3.05 -14.6 12.7 12.8 13.2 0.95", "Zn 58 (4 O) 3.12 19.7 -21.8 -22.2 -22.8 0.95", "O 79 (GaZn3) 3.15 1.76 3.46 3.12 3.65 0.81", "Ga 24 (4 O) 3.24 -18.4 -16.2 -16.2 -16.9 0.40", "O 78 (GaZn3) 3.26 1.10 -1.04 -1.00 -1.09 0.64", "O 86 (InGaZn) 3.30 4.87 5.02 4.65 5.22 0.48", "O 76 (In2GaZn) 3.32 -1.81 -2.08 -2.00 -2.18 0.39", "O 73 (In3Zn) 3.45 0.81 -0.35 -0.35 -0.37 0.86", "O 149 (InZn3) 3.52 -1.54 -1.83 -1.80 -1.87 0.16", "Ga 33 (4 O) 3.53 13.0 15.8 15.8 16.4 0.40", "Ga 28 (4 O) 3.78 18.5 19.3 19.1 20.1 0.27", "Zn 67 (4 O) 3.96 18.6 17.1 17.4 17.4 0.52"]}, "run_times": ["r²SCAN ground state, with core levels and field gradients, in VASP, 2 runs (162 to 163 atoms): 600 to 627 s each on 16 vCPUs (AMD EPYC).", "LAK ground state, with core levels and field gradients, in VASP (163 atoms): 925 s on 16 vCPUs (AMD EPYC).", "HSE06 ground state, with core levels and field gradients, in VASP (163 atoms): 3,219 s on 16 vCPUs (Intel Xeon)."]}